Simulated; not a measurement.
{"formula": "Cs4AgAu3", "space_group": "Pmm2", "property": "optical response and colour of a metal", "method": {"name": "r²SCAN", "program": "dft", "known_error": "In our tests on 21 metals, its reflectance near 633 nm missed the measured one by 4 percentage points in the median, but by 19 to 28 in copper, TiN and AuAl₂, and in an earlier test by 38 in VN."}, "notes": ["The spectrum is that of independent particles, without local fields or spin–orbit coupling. The free electrons' damping isn't calculated, but taken as 0.1 eV. The transitions between bands are smeared by 0.1 eV, and their lifetimes, which would smooth peaks and dips, are left out.", "A reflectance is a flat surface's at normal incidence, and the colour is that of its mirror reflection in daylight. They and ε are means over polarisations. The film is free-standing and has that mean ε, and the sunlight is AM1.5G. The sphere is far smaller than the wavelength, and a value for a range is a mean over photon energy.", "r²SCAN puts the filled d bands of Au too high, so any transitions from them begin too low, in a true metal by some tenths of an eV."], "caution": "Some of these results are doubtful; see the notes after them.", "values": {"unscreened_plasma_energy_of_free_electrons_eV": null, "polarisation_of_plasmon_and_onset": "none, as they are those of the mean ε", "lowest_plasmon_eV": null, "interband_onset_eV": null, "reflectance_percent": {"450 nm": 31, "550 nm": 29, "633 nm": 28, "650 nm": 28}, "permittivity_at_633_nm": {"ε1": 5.9, "ε2": 7.1}, "interband_ε2": {"0.5 eV": 3.2, "0.75 eV": 5.8, "1 eV": 6.3, "1.25 eV": 5.8, "1.5 eV": 6.7, "2 eV": 7.4, "3 eV": 4.5, "5 eV": 3.7}, "colour_CIELAB": {"L*": 61, "a*": 0, "b*": -1, "C*": 1}, "sunlight_absorbed_by_an_opaque_piece_percent": 71, "daylight_through_a_10_nm_film_percent": 52, "width_of_hyperbolic_range_eV": 0.0, "absorption_of_a_small_sphere_in_water_um2_per_um3": {"400 to 700 nm": 15, "700 to 1350 nm": 4.7}, "mean_interband_ε2_from_800_to_2500_nm": 5.7}, "structure": {"cell": {"a": 5.016, "b": 5.118, "c": 12.789}, "sites": [["Cs", "1a", 0, 0, 0], ["Cs", "1b", 0, 0.5, 0.4869], ["Cs", "1c", 0.5, 0, 0.2764], ["Cs", "1d", 0.5, 0.5, 0.7791], ["Ag", "1a", 0, 0, 0.6842], ["Au", "1b", 0, 0.5, 0.1968], ["Au", "1c", 0.5, 0, 0.5785], ["Au", "1d", 0.5, 0.5, 0.0776]], "relaxed_in": "r²SCAN", "starting_structure": "a calculated one from the Alexandria database"}, "ground_state": {"method": "r²SCAN", "program": "dft", "energy_above_hull_meV_per_atom": 18, "magnetic_order": "none"}, "notes_on_the_results": {"notes": ["In this method it is a semimetal, whose few free carriers depend on how the Fermi level is smeared. Their plasma energy comes out about 0.5 eV (0.6 along a, 0.4 along b and 0.5 along c), which is too rough to count as a value, and the plasmon gets none either.", "Up to 8 eV, the mean ε₂ of the transitions between bands has local peaks of 7.6 at 2.1 eV, 5.2 at 3.8 eV and 4.1 at 5.6 eV. It is already over 1 at 0.3 eV, the lowest energy that is looked at, so no onset is given.", "At 633 nm, by axis, ε is 6.8 + 14i along a, 4.8 + 3.9i along b and 6.1 + 2.8i along c. Depending on the polarisation, it reflects 43% along a, 21% along b and 21% along c, a contrast of 22 points.", "The absorption of a small sphere of it in water has no strong, clear peak between 0.5 and 5 eV, but rises to 59 μm² per μm³ by 5 eV. The sphere's plasmon needs ε₁ near −3.5 and a small ε₂.", "From 2.26 eV to 4.53 eV, ε₁ is negative for one polarisation and positive for another, and that is the widest of several such stretches. But to count as hyperbolic it has to be larger in size than ε₂ in both, and no such range is 0.05 eV wide. Within that stretch it comes nearest at 3.08 eV, where ε is −3.1 + 5.0i along a, 5.1 + 1.6i along b and 6.1 + 6.1i along c.", "The remaining notes are on the crystal's structure and ground state.", "The ground state's bands, in r²SCAN, touch or overlap only slightly, and that functional can close a real gap."]}, "run_times": {"this_property": ["r²SCAN single point with independent-particle optics (8 atoms, 196 k-points, 98-point k-mesh for the optics, 142 bands, k·p interpolation between the k-points): 3.8 min on 4 vCPUs (Intel Xeon)."]}}